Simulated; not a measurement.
{"formula": "SrPd4AlSn2", "space_group": "R-3m", "property": "Bader charges", "method": {"name": "r²SCAN, with Bader's analysis of the density", "program": "our DFT code", "known_error": "In our tests on over 100 crystals, our DFT code's and VASP's mean charges of an element differed by 0.01 e in the median, and by about 0.3 e at most, in perchlorates, where our DFT code's match a calculation with all the electrons."}, "notes": ["Sites are numbered by element in the order of the structure's list, and are given only where an element's atoms differ by 0.05 e or more.", "A Bader charge is not an oxidation state: in a salt it's usually smaller, and in an alloy it also counts how the atoms share the space.", "Our own script averages the atoms' charges, and gives any maximum of the density on a bond between two like atoms of a non-metal or metalloid to those atoms.", "Electrons between the atoms, as in an electride, count as an atom's unless the density has a maximum there.", "The values leave out spin–orbit coupling."], "values": {"mean_charges_e": {"Sr": 1.42, "Pd": -0.98, "Al": 1.83, "Sn": 0.34}, "charges_of_unlike_sites_e": {"Pd1": -0.81, "Pd2": -1.16}, "mean_basin_volumes_Å3": {"Sr": 20.1, "Pd": 22.4, "Al": 6.7, "Sn": 22.2}}, "structure": {"cell": {"a": 4.495, "c": 27.555}, "sites": [["Sr", "3a", 0, 0, 0], ["Pd", "6c", 0, 0, 0.1411], ["Pd", "6c", 0, 0, 0.4113], ["Al", "3b", 0, 0, 0.5], ["Sn", "6c", 0, 0, 0.243]], "relaxed_in": "r²SCAN", "starting_structure": "a calculated one from the Alexandria database"}, "ground_state": {"method": "r²SCAN", "program": "our DFT code", "energy_above_hull_meV_per_atom": 80, "magnetic_order": "none"}, "run_times": {"this_property": ["Our DFT code, r²SCAN single point with Bader charges (8 atoms, 722 k-points): 16 s on 4 vCPUs (AMD EPYC)."]}}